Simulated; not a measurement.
{"formula": "Na4CdP2", "space_group": "R-3m", "property": "electric field gradients and quadrupole couplings", "method": {"name": "r²SCAN+rVV10", "program": "dft", "known_error": "In our tests on 74 crystals, 83 quadrupole couplings of various elements lay typically 10% from the measured ones, and within 25% four times in five, though small ones can be far off."}, "notes": ["The gradients are for atoms at rest. Vzz is the tensor's principal value of largest size. A coupling is the size of eQVzz/h, for the isotope's tabulated quadrupole moment Q (Stone, IAEA, INDC(NDS)-0833, 2021). A site's number counts its element's sites in the structure's order.", "The remaining notes are on the crystal's structure and ground state.", "The gap in r²SCAN+rVV10 is typically 20 to 30% too narrow, by our tests."], "values": {"sites": {"Na1": {"Vzz_1e21_V_per_m2": 0.21, "asymmetry": 0.0, "Vzz_axis": "along c (towards a neighbouring P)", "isotope": "23Na", "quadrupole_coupling_size_MHz": 0.52, "highest_NQR_line_MHz": 0.26}, "Na2": {"Vzz_1e21_V_per_m2": 1.94, "asymmetry": 0.0, "Vzz_axis": "along c", "isotope": "23Na", "quadrupole_coupling_size_MHz": 4.88, "highest_NQR_line_MHz": 2.44}, "Cd": {"Vzz_1e21_V_per_m2": -34.2, "asymmetry": 0.0}, "P": {"Vzz_1e21_V_per_m2": 4.62, "asymmetry": 0.0}}}, "structure": {"cell": {"a": 4.968, "c": 25.486}, "sites": [["Na", "6c", 0, 0, 0.2065], ["Na", "6c", 0, 0, 0.4057], ["Cd", "3a", 0, 0, 0], ["P", "6c", 0, 0, 0.0938]], "relaxed_in": "r²SCAN+rVV10", "starting_structure": "a calculated one from the Materials Project"}, "ground_state": {"method": "r²SCAN+rVV10", "program": "dft", "energy_above_hull_meV_per_atom": 19, "magnetic_order": "none"}, "run_times": {"this_property": ["r²SCAN+rVV10 single point with electric field gradients (7 atoms, 256 k-points): 13 s on 4 vCPUs (AMD EPYC)."]}}